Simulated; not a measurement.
{"formula": "Ag4Au3Zn", "space_group": "Immm", "property": "optical response and colour of a metal", "method": {"name": "r²SCAN", "program": "dft", "known_error": "In our tests on 21 metals, its reflectance near 633 nm missed the measured one by 4 percentage points in the median, but by 19 to 28 in copper, TiN and AuAl₂, and in an earlier test by 38 in VN."}, "notes": ["The spectrum is that of independent particles, without local fields or spin–orbit coupling. The free electrons' damping isn't calculated, but taken as 0.1 eV. The transitions between bands are smeared by 0.1 eV, and their lifetimes, which would smooth peaks and dips, are left out.", "A reflectance is a flat surface's at normal incidence, and the colour is that of its mirror reflection in daylight. They and ε are means over polarisations. The film is free-standing and has that mean ε, and the sunlight is AM1.5G. The sphere is far smaller than the wavelength, and a value for a range is a mean over photon energy.", "r²SCAN puts the filled d bands of Ag and Au too high, so any transitions from them begin too low, in a true metal by some tenths of an eV.", "The lowest plasmon is taken as the first energy at which ε₁ rises through zero with an ε₂ under 2, or under 5 if that zero is sharp."], "values": {"unscreened_plasma_energy_of_free_electrons_eV": 8.34, "least_unscreened_plasma_energy_over_polarisations_eV": 7.89, "polarisation_of_plasmon_and_onset": "none, as they are those of the mean ε", "lowest_plasmon_eV": null, "interband_onset_eV": null, "reflectance_percent": {"450 nm": 65, "550 nm": 88, "633 nm": 93, "650 nm": 93}, "permittivity_at_633_nm": {"ε1": -17, "ε2": 2.8}, "interband_ε2": {"0.5 eV": 66, "0.75 eV": 28, "1 eV": 11, "1.25 eV": 6.2, "1.5 eV": 3.6, "2 eV": 1.8, "3 eV": 3.7, "5 eV": 4.0}, "plasmonic_quality_−ε1/ε2_at_633_nm": 6.2, "colour_CIELAB": {"L*": 95, "a*": -3, "b*": 17, "C*": 17}, "sunlight_absorbed_by_an_opaque_piece_percent": 13, "daylight_through_a_10_nm_film_percent": 54, "width_of_hyperbolic_range_eV": 0.0, "absorption_of_a_small_sphere_in_water_um2_per_um3": {"400 to 700 nm": 38, "700 to 1350 nm": 0.74}, "mean_interband_ε2_from_800_to_2500_nm": 18}, "structure": {"cell": {"a": 4.692, "b": 4.749, "c": 12.266}, "sites": [["Ag", "4i", 0, 0, 0.2512], ["Ag", "4j", 0.5, 0, 0.1228], ["Au", "2a", 0, 0, 0], ["Au", "4j", 0.5, 0, 0.3787], ["Zn", "2c", 0.5, 0.5, 0]], "relaxed_in": "r²SCAN", "starting_structure": "a calculated one from the Alexandria database"}, "ground_state": {"method": "r²SCAN", "program": "dft", "energy_above_hull_meV_per_atom": 63, "magnetic_order": "none"}, "notes_on_the_results": {"notes": ["The free electrons' plasma energy is 8.34 eV (8.8 along a, 8.3 along b and 7.9 along c). The mean ε₁ first rises through zero at 5.91 eV, but with an ε₂ of 3.4 that is too damped to count as a plasmon. With such a loss a zero counts only if its width is under a fifth of its energy, and this one's width is more than that energy. The mean ε has no plasmon up to 23 eV.", "Up to 8 eV, the mean ε₂ of the transitions between bands has a local peak of 5.6 at 4.0 eV. It is already over 1 at 0.3 eV, the lowest energy that is looked at, so no onset is given.", "At 633 nm, depending on the polarisation, it reflects 94% along a, 92% along b and 92% along c, a contrast of 2 points.", "Between 0.5 and 5 eV, a small sphere of it in water absorbs with its most prominent peak at 2.85 eV, where its cross-section for each volume is 87 μm² per μm³ and ε is −4.1 + 2.8i for the polarisation that absorbs most. The sphere's plasmon needs ε₁ near −3.5 and a small ε₂.", "From 5.81 eV to 6.21 eV, ε₁ is negative for one polarisation and positive for another, and that is the widest of several such stretches. But to count as hyperbolic it has to be larger in size than ε₂ in both, and no such range is 0.05 eV wide. Within that stretch it comes nearest at 6.04 eV, where ε is −0.10 + 3.5i along a, 0.22 + 3.3i along b and 0.08 + 3.1i along c."]}, "run_times": {"this_property": ["r²SCAN single point with independent-particle optics (8 atoms, 480 k-points, 240-point k-mesh for the optics, 117 bands, k·p interpolation between the k-points): 2.0 min on 4 vCPUs (Intel Xeon)."]}}